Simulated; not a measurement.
{"formula": "MgAgSb", "space_group": "I-4c2", "property": "Bader charges", "method": {"name": "r²SCAN, with Bader's analysis of the density", "program": "our DFT code", "known_error": "In our tests on over 100 crystals, our DFT code's and VASP's mean charges of an element differed by 0.01 e in the median, and by about 0.3 e at most, in perchlorates, where our DFT code's match a calculation with all the electrons."}, "notes": ["Sites are numbered by element in the order of the structure's list, and are given only where an element's atoms differ by 0.05 e or more.", "A Bader charge is not an oxidation state: in a salt it's usually smaller, and in an alloy it also counts how the atoms share the space.", "Our own script averages the atoms' charges, and gives any maximum of the density on a bond between two like atoms of a non-metal or metalloid to those atoms.", "The values leave out spin–orbit coupling."], "caution": "The crystal's structure or ground state is in some doubt; see the notes after the results.", "structure": {"cell": {"a": 9.221, "c": 12.653}, "sites": [["Mg", "16i", 0.0276, 0.2809, 0.1133], ["Ag", "4a", 0, 0, 0.25], ["Ag", "4b", 0, 0, 0], ["Ag", "8e", 0.2801, 0.2801, 0.25], ["Sb", "16i", 0.0267, 0.2661, 0.3832]], "relaxed_in": "r²SCAN", "starting_structure": "a measured one from the Crystallography Open Database"}, "values": {"mean_charges_e": {"Mg": 1.59, "Ag": -0.48, "Sb": -1.11}, "charges_of_unlike_sites_e": {"Ag1": -0.24, "Ag2": -0.49, "Ag3": -0.6}, "mean_basin_volumes_Å3": {"Mg": 7.1, "Ag": 22.8, "Sb": 37.4}}, "ground_state": {"method": "r²SCAN", "program": "our DFT code", "energy_above_hull_meV_per_atom": 23, "magnetic_order": "none"}, "notes_on_the_results": {"notes": ["The remaining notes are on the crystal's structure and ground state.", "In r²SCAN, a gap as narrow as this crystal's is often half the real one, or less."]}, "run_times": {"this_property": ["Our DFT code, r²SCAN single point with Bader charges (24 atoms, 75 k-points): 75 s on 4 vCPUs (AMD EPYC)."]}}